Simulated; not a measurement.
{"film": "Cu", "face": "Cu(111)", "precursor": "[Cu(iPr-amd)]2", "co_reactants": ["HCOOH"], "abbreviations": {"HiPr-amd": "N,N'-diisopropylacetamidine, C8H18N2", "iPr-amd": "N,N'-diisopropylacetamidinate, C8H17N2"}, "about": "A calculated cycle of thermal atomic layer deposition (ALD), in growth on one face of the film itself, so it says nothing of nucleation on another material. Its values are calculated, and use a measurement only where they say so. The precursor and the process may never have been tried, and volatility wasn't calculated. * marks an adsorbed species, (g) a gas and (s) a solid. Formulas show which atoms are joined, and no multiple bonds.", "caveat": "In rev-vdW-DF2's tests of this slab with Cl, CO and an adatom, a finer k-mesh than the energies' moved an energy of adsorption by up to 0.02 eV (1.4%), a wider cell (where the site was the same) by 0.03 eV (2.2%), and more held layers by 0.04 eV (3.0%), where the percentages are of those energies' mean size.", "series": ["Thermal ALD on Cu(111) with HCOOH, in which the metal's precursor changes", "Thermal ALD on Cu(111) from [Cu(iPr-amd)]2, in which the co-reactant changes", "Thermal ALD from [Cu(iPr-amd)]2 and HCOOH, in which the film or its face changes"], "conditions": "[Cu(iPr-amd)]2 at 10 Pa for 2 s, then HCOOH at 100 Pa for 10 s, each followed by 5 s in vacuum. Single Cu(iPr-amd) units are in equilibrium with larger molecules, which are taken to land as such units with no barrier.", "method": {"slab": "The slab was cut from the crystal at rev-vdW-DF2's lattice (a = 3.608 Å), and is 6.2 Å thick, with its lowest 50% of atoms held.", "dft": "Plane-wave PAW DFT in our DFT code. Each adsorbed fragment and each step was calculated alone on a slab about 11 to 14 Å wide. Learned potentials proposed poses and paths, and rev-vdW-DF2 gave the structures and the adsorbates' harmonic vibrations. r²SCAN+rVV10, optB88-vdW and RPBE are single points on those. optB88-vdW is close kin to rev-vdW-DF2, so their agreement shows little. RPBE has no dispersion, and can leave a molecule unbound on those structures, which acts as a false barrier to its landing, so its kinetics means little for bulky precursors.", "network": "The steps were listed by rule: the loss of each ligand, the scissions of small fragments, chosen transfers of H and of ligands, and the ways to volatile products. A step outside that list may be faster. A metal complex or silane that any of our cycles doses is taken only in the pose in which it lands, even where a step makes it on the face. Some have a form that is lower by 0.2 to about 2 eV, so such a step can be far too slow. A larger ligand breaks down only by the one or two routes that a rough search with the learned potential PET-MAD found easiest, and takes H in one order. That choice matters: for one Ru precursor, adding other cycles' carbon fragments cut the growth 7 to 600 times, and the precursor's own deposition thousands of times.", "rates": "Harmonic transition-state theory, on the adsorbates' own modes less a saddle's lowest, with those under 50 cm⁻¹ raised to that, and ideal gases with their full entropy. There's no tunnelling, and equivalent paths count once. Diffusion and a molecule's landing in its adsorbed state are assumed to have no barrier. An atom joins or leaves a solid, with no barrier, as a bare adatom. On a flat face a lone one usually lies well above the solid, so the last ligand may leave more easily at a real step or island. A metal atom can also do so with one of the face's O, as at a kink, and in a further run with one halogen. Either can give etching, which may or may not be real. Where DFT's layers of a compound film's own elements, or of Al or Zn, gather into islands, atoms also pass straight between those and the solids, which can speed etching as well as growth, though a step's values are a lone adatom's. Other atoms first have to leave theirs.", "simulation": "Our own mean-field rate equations, with 15 sites a nm² and nothing fitted to measurements, ran from the clean face for up to 100 cycles. Residues can go on building up for thousands, so even a growth that isn't marked as still changing may later fall, or stop. By-products never return, one with a metal, Si or B but no C or H leaves no faster than its vapour pressure in that functional allows (where it isn't also a reactant, and the calculated solids and 100 Pa of O2 can make it up; RPBE's is often many powers of ten above the others', and can give false etching), and the face keeps its structure. In a cycle, residues stay on top and block the face, and a solid that their chemical potentials favour is only noted. The precursor was also run by itself, on the steps that all its cycles on this face share, and once more with its metal's carbides, nitrides, oxides and phosphides free to grow and one atomic layer of the film within reach. Any carbon of its own can also become graphite, with no barrier, in a third such run, and in no other. In those three its own O, and its N except on a nitride, are crowded as its other fragments are. No other solid has a surface of its own, so the model can miss the growth of an oxide that ends a real window. The cycles ended sooner only where they repeated exactly, or were very slow to integrate. Any others are marked as still changing if their deposit varied by over 5% plus 0.005 atoms a nm² in the last 30, unless they swing. A swing's mean can depend on the time steps. Bare foreign adatoms that are under 1e-20 a site name no solid, unless the face also holds islands of them, or bare carbon chains.", "crowding": "A fragment's binding weakens as in DFT's layers of it, or of one with the same two or more atoms other than H, and steeply beyond the densest, which a small cell can make too sharp for a large ligand. Any other, and NH3, is raised by the layer's spreading pressure times its van der Waals footprint, and if it's volatile by at most its binding. Any attraction in DFT's layers is left out, unless single atoms gather into islands. A gas with a calculated vapour pressure counts as volatile above 1e-4 Pa, a sharp switch that can itself start or stop the growth. Only this cycle's own layers lend their curves, so another cycle on this face may crowd the same fragment differently. A molecule that may lie on top of the layer takes almost no room, so one that evaporates slowly can pile up past a layer. A metal complex's saddle is raised as its reactants are, and any other by the mean of its two sides. There are no hydrogen bonds between unlike species, so NH3 and H2O are hindered too much. In 5678 of our rev-vdW-DF2 calculations of a fragment or a saddle in a layer of another, made after this rule was chosen, the mean rise was 0.52 eV, and 0.80 eV by this rule, whose mean error was 0.50 eV (77% of the rises' mean size). 40% of those layers were of O, CO, Cl or F, and 75% on pure metals. A full layer can jam, since a step's products need their whole size in it, which can give a false lack of growth. Growth can be very sensitive to those sizes: making one residue 7% smaller cut one cycle's a hundredfold, and giving fragments that differ only in H their own sizes, in place of one, moved some onsets by over 200 K, in several functionals alike. The model also assumes that H crowds only H, that bare metal atoms crowd only each other, that a co-reactant's own O, N, halogen, Si, B, Al or Zn species crowd only each other (but for O beside a halide or oxide precursor), and that all the rest crowd each other. In DFT's layers those groups do crowd each other. The assumption stands in for a real layer's defects and for reactions on top of it, so the groups' amounts can add up to more than a real face holds. One further run has a single group. Where a layer was calculated in two cells, and its lone fragment binds more strongly in the wider one than in the narrower, that gain is left out, as is any smaller repulsion."}, "checks_against_measurements": ["This model missed our pass mark against published processes (70% of each outcome right, and temperatures within 50 K, better than guessing their median and 75% in order). So did an earlier version, whose cases guided its changes. It ran at its own doses, on flat faces, and is fitted to no case, but wasn't built blind to any. Growth counted, self-limited or not, at any temperature that the paper tried, unless one foreign solid stayed favoured. The figures are rev-vdW-DF2's. Its new cases are too few for a pass. Of 6 processes that grew the metal, it grew it in 3, but all of those are just old cases with one more dose. In 6 that grew an oxide or a nitride, it grew no metal, but nothing else either. For 7 precursors, its temperatures of decomposition were a mean 219 K from the published ones (42% of the absolute temperature; +162 K with its sign), or 120 K (23%; +40 K) if their carbon can become graphite, against 85 K for guessing their median. Many of the published ones are only upper bounds, and one is disputed. On the old cases, which are no test of the changes, it grew the metal in 19 of the 24 that did (RPBE in 4, and rev-vdW-DF2 in 2 if every adsorbate crowds every other), and wrongly in 3 of the 11 that didn't. It was off by 78 K (16%; +58 K) in 18 lowest reported temperatures of growth, against 47 K for guessing, and by 267 K (50%; +255 K) in 8 of decomposition, or 126 K (24%; +37 K) with graphite, against 86 K. Temperatures outside 50 to 650 °C count as those ends, and without graphite 9 of the 15 precursors didn't decompose below 650 °C. Most of the processes that grew the metal burn the ligands of Ru, Rh or Ir, and none confirms the model's growth from a chloride, or of a silicide or an aluminide.", "The model also missed our pass mark on published processes for Co, Cu, Ni, Pt, W and four nitrides, with no silicide or aluminide among them. They were listed beforehand, but the model was then changed after runs on closely related cycles, and a few weren't calculated. In rev-vdW-DF2 it grew the metal in 13 of 15 that did (7 if every adsorbate crowds every other, and 4 in RPBE), though two of those were only a Cu precursor's own decomposition. The count stayed at 13 until more of nitrogen's steps were added, which made it 14, but that came after these results had been seen, so the gain is no test. It grew the metal in just 2 of 12 more that had been set aside as poorer tests. It grew a conducting nitride in 2 of 10 that did, and only from 450 °C. Of 28 that gave an oxide, another nitride or nothing, it wrongly grew the conductor in 11 (4 with that crowding), and nothing in 14. With O₂ or O₃ as the only co-reactant, all 12 processes of Co, Cu, Ni and W really gave oxides, but it gave the metal in 7. It was off by a mean 122 K (23% of the absolute temperature; +89 K with its sign) in 11 lowest reported temperatures of growth, most of all on the nitrides, against 79 K for guessing their median. In 11 temperatures of decomposition, many only bounds and none on Cu or Ni, it was off by 264 K (51%; +264 K), or 135 K (26%; +84 K) with graphite, against 66 K. Those figures count as 650 °C the 2 that didn't grow below that, and the 7 that didn't decompose (1 with graphite).", "Against the tabulated enthalpies of 26 whole reactions of 12 precursors (halides, carbonyls and RuO₄), for each molecule of precursor, the mean absolute error was 1.57 eV (47% of the mean size) in rev-vdW-DF2, 1.59 (47%) in r²SCAN+rVV10, 1.94 (57%) in optB88-vdW and 1.76 (52%) in RPBE. Every one was too far uphill in every method, so the methods' spread doesn't show this error. VASP repeated three of them in all but RPBE, and was a further 0.05 to 0.36 eV uphill (2% to 13% of the error). In rev-vdW-DF2, 93 differences between them of over 0.3 eV (5.1 on average) were 15% off, and 95% had the right sign. So rev-vdW-DF2 missed our pass mark (0.5 eV and 15%). For 3 that burn two precursors' ligands, the mean absolute error was 5.53 eV (8.9% of the mean size) in rev-vdW-DF2, 4.46 (7.1%) in r²SCAN+rVV10, 5.67 (9.1%) in optB88-vdW and 4.88 (7.8%) in RPBE. So rev-vdW-DF2 missed our pass mark (the same).", "Against 15 barriers of small molecules on Ru, Rh, Ir and NiAl, derived from measurements (three are those of functionals that match molecular beams, one of them RPBE), the mean absolute error was 0.41 eV (46% of the mean size) in rev-vdW-DF2, 0.50 (55%) in r²SCAN+rVV10, 0.35 (39%) in optB88-vdW and 0.16 (18%) in RPBE. On average rev-vdW-DF2 put the 7 from the gas 0.56 eV (77%) too low, the 5 splittings on the surface 0.29 eV (31%) too low and the 3 recombinations 0.28 eV (22%) too high. In rev-vdW-DF2, 29 differences between them of over 0.2 eV (0.87 on average) were 58% off, and 86% had the right sign. So rev-vdW-DF2 missed our pass mark (0.2 eV and 25%, with differences under 50% off and 85% right in sign). RPBE met it. Trends between faces are barely tested. No measured case had a halogen, a precursor or a large ligand, or was on Mo or a silicide.", "Against 9 binding energies of H, O and small molecules on Ru, Rh and Ir, derived from measurements, the mean absolute error was 0.33 eV (29% of the mean size) in rev-vdW-DF2, 0.49 (43%) in r²SCAN+rVV10, 0.33 (29%) in optB88-vdW and 0.29 (25%) in RPBE. In rev-vdW-DF2, all of them were too strong. RPBE's error is mostly that of NH₃ and two alkanes, which it binds too weakly or not at all. In rev-vdW-DF2, 7 differences between them of over 0.2 eV (0.61 on average) were 25% off, and 100% had the right sign. So rev-vdW-DF2 missed our pass mark (0.2 eV and 25%, with differences under 50% off and 85% right in sign). Trends between faces are barely tested. No measured case had a halogen, a precursor or a large ligand, or was on Mo or a compound."], "this_network": {"fragments": 93, "steps": {"with a saddle": 148, "with an estimated top": 1}, "layers": 18}, "how_steps_are_given": "Each functional's list is the reaction energy and the barrier (electronic, in eV), and log10 of the rate constant per second at 200, 300 and 400 °C. All are for the bare face, and count from reactants that lie apart, so crowding changes them. A rate is the constant times each reactant's coverage, and a landing's is for one site at its dose's pressure. The bonds and the prefactor are rev-vdW-DF2's, and the prefactor goes with the electronic barrier at 300 °C. The lists of fastest steps rank only scissions, chosen transfers and desorption, and not additions or most other reverse steps, which may be faster.", "cycle": {"simulation": "rev-vdW-DF2's at 75 °C", "outcome": "growth; the deposit rises steeply with a longer dose of [Cu(iPr-amd)]2, to several layers", "its last cycle's balance for each Cu atom, to two figures, without traces but with side reactions, which an endless supply of gas can make huge": "0.5 [Cu(iPr-amd)]2(g) + 5.2 HCOOH(g) → Cu(s) + 0.58 HiPr-amd(g) + 0.42 CH3CH(CH3)NC(CH3)NC(CH3)CH3(g) + 5.2 CO2(g) + 5.1 H2(g)", "route": "One closed route along that cycle's net flows, for one unit of Cu. Others run beside it, so its net reaction needn't be the balance. On balance this route takes up no HCOOH.", "net": {"reaction": "1/2 [Cu(iPr-amd)]2(g) → Cu(s) + 1/2 HiPr-amd(g) + 1/2 CH3CH(CH3)NC(CH3)NC(CH3)CH3(g)", "electronic energy, and free energy at 200, 300 and 400 °C with each gas at 1 bar, in eV": {"rev-vdW-DF2": [-0.09, -0.66, -0.77, -0.88], "r²SCAN+rVV10": [-0.15, -0.72, -0.83, -0.95], "optB88-vdW": [-0.02, -0.59, -0.7, -0.81], "RPBE": [-0.32, -0.89, -1.0, -1.11]}, "agreement": "The functionals agree on the sign at 300 °C, where they differ by up to 0.30 eV, or 36% of its mean size.", "by_other_methods": {"about": "Enthalpy at 298 K, partly from measurement. The gases and the solid's free atoms are in each method, in Gaussians, with rev-vdW-DF2's vibrations. The atoms condense by their elements' measured enthalpies of sublimation (CRC Handbook, 2000), and a compound forms from its elements in rev-vdW-DF2. It has no spin–orbit coupling, whose lowering of a heavy atom would put deposition further downhill. No rate or simulation uses it. Against the tabulated enthalpies of 12 reductions of gaseous halides and oxides by H₂, the mean absolute error was 0.46 eV (20% of the mean size) in ωB97M-V, 0.55 (23%) in ωB97M(2) and 0.35 (15%) in CCSD(T). So ωB97M-V missed our pass mark (0.5 eV and 15%). On the 26 reactions by which the slabs' methods were checked, the mean absolute error was 0.72 eV (21% of the mean size) in ωB97M-V, 0.85 (25%) in ωB97M(2) and 0.32 (9.4%) in CCSD(T). On the 3 that burn ligands, the mean absolute error was 1.68 eV (2.7% of the mean size) in ωB97M-V, 1.68 (2.7%) in ωB97M(2) and 0.32 (2.1%) in CCSD(T) (on the 1 that gave a value). No scored case had Rh or Ir.", "enthalpy_at_25_°C_eV": {"ωB97M-V": -0.06, "ωB97M(2)": 0.32}}}, "doses": [{"dose": "[Cu(iPr-amd)]2", "sum": "1/2 [Cu(iPr-amd)]2(g) → Cu(s) + 1/2 HiPr-amd(g) + 1/2 CH3CH(CH3)NC(CH3)NC(CH3)CH3(g)", "steps": [{"step": "[Cu(iPr-amd)]2(g) → 2 Cu(iPr-amd)*", "times": "1/2", "rev-vdW-DF2": [-1.48, 0.0, 3.6, 3.6, 3.5], "r²SCAN+rVV10": [-2.2, 0.0, 3.6, 3.6, 3.5], "optB88-vdW": [-1.76, 0.0, 3.6, 3.6, 3.5], "RPBE": [1.19, 1.19, -14.8, -12.5, -10.8]}, {"step": "Cu(iPr-amd)* → Cu* + iPr-amd*", "rev-vdW-DF2": [0.18, 0.39, 8.2, 8.9, 9.4], "r²SCAN+rVV10": [0.2, 0.37, 8.4, 9.0, 9.5], "optB88-vdW": [0.2, 0.4, 8.0, 8.8, 9.3], "RPBE": [0.36, 0.73, 4.5, 5.8, 6.8], "bonds_at_the_saddle": "Cu–N 3.59 Å", "log10_prefactor": 12.3}, {"step": "iPr-amd* → CH3CH(CH3)NC(CH3)NC(CH3)CH3* + H*", "times": "1/2", "rev-vdW-DF2": [0.65, 1.07, 3.3, 5.0, 6.3], "r²SCAN+rVV10": [0.49, 1.08, 3.2, 5.0, 6.2], "optB88-vdW": [0.74, 1.12, 2.8, 4.6, 5.9], "RPBE": [0.98, 1.2, 2.0, 3.9, 5.3], "bonds_at_the_saddle": "C–H 1.86 Å", "log10_prefactor": 14.5}, {"step": "iPr-amd* + H* → HiPr-amd*", "times": "1/2", "rev-vdW-DF2": [-0.19, 0.75, 5.6, 7.0, 8.0], "r²SCAN+rVV10": [0.04, 0.89, 4.2, 5.8, 7.0], "optB88-vdW": [-0.23, 0.8, 5.2, 6.6, 7.7], "RPBE": [-0.55, 0.78, 5.4, 6.8, 7.8], "bonds_at_the_saddle": "N–H 1.54 Å", "log10_prefactor": 13.6}, {"step": "HiPr-amd* → HiPr-amd(g)", "times": "1/2", "rev-vdW-DF2": [1.07, 1.07, 7.7, 9.5, 10.8], "r²SCAN+rVV10": [1.36, 1.36, 4.6, 6.9, 8.6], "optB88-vdW": [1.24, 1.24, 5.8, 8.0, 9.5], "RPBE": [-0.47, 0.0, 13.0, 13.1, 13.1], "log10_prefactor": 18.9}, {"step": "CH3CH(CH3)NC(CH3)NC(CH3)CH3* → CH3CH(CH3)NC(CH3)NC(CH3)CH3(g)", "times": "1/2", "rev-vdW-DF2": [1.03, 1.03, 9.4, 11.2, 12.4], "r²SCAN+rVV10": [1.54, 1.54, 3.9, 6.7, 8.6], "optB88-vdW": [1.11, 1.11, 8.5, 10.5, 11.8], "RPBE": [-1.11, 0.0, 13.0, 13.1, 13.1], "log10_prefactor": 20.2}, {"step": "Cu* → Cu(s)", "reaction_energy_eV": {"rev-vdW-DF2": -0.81, "r²SCAN+rVV10": -0.97, "optB88-vdW": -0.76, "RPBE": -0.7}}]}]}, "competing_reactions": {"fastest_steps_of_each_reactant_and_ligand": {"Cu(iPr-amd)*": [{"step": "Cu(iPr-amd)* → Cu* + iPr-amd*", "values": "as above"}, {"step": "Cu(iPr-amd)* → Cu(CH3CH(CH3)NC(CH3)NC(CH3)CH3)* + H*", "rev-vdW-DF2": [-0.06, 0.79, 6.9, 8.1, 8.9], "r²SCAN+rVV10": [-0.04, 0.82, 6.5, 7.8, 8.6], "optB88-vdW": [-0.01, 0.83, 6.4, 7.6, 8.5], "RPBE": [-0.53, 0.73, 7.5, 8.6, 9.3], "bonds_at_the_saddle": "C–H 1.62 Å", "log10_prefactor": 15.0}, {"step": "Cu(iPr-amd)* + H* → Cu* + HiPr-amd*", "note": "Its top is the highest of several saddles.", "rev-vdW-DF2": [-0.01, 0.77, 5.3, 6.7, 7.6], "r²SCAN+rVV10": [0.24, 0.88, 4.1, 5.6, 6.8], "optB88-vdW": [-0.03, 0.81, 4.8, 6.3, 7.3], "RPBE": [-0.19, 0.99, 2.9, 4.7, 6.0], "bonds_at_the_saddle": "Cu–N 1.99 Å, N–H 1.62 Å", "log10_prefactor": 13.4}, {"step": "Cu(iPr-amd)* → Cu(iPr-amd)(g)", "rev-vdW-DF2": [2.94, 2.94, -11.4, -6.1, -2.4], "r²SCAN+rVV10": [3.56, 3.56, -18.1, -11.6, -7.1], "optB88-vdW": [3.12, 3.12, -13.3, -7.7, -3.8], "RPBE": [1.17, 1.17, 7.4, 9.4, 10.8], "log10_prefactor": 19.7}], "HCOOH*": [{"step": "HCOOH* → HCOOH(g)", "rev-vdW-DF2": [0.42, 0.42, 11.9, 12.5, 12.9], "r²SCAN+rVV10": [0.62, 0.62, 9.8, 10.8, 11.5], "optB88-vdW": [0.47, 0.47, 11.4, 12.1, 12.6], "RPBE": [-0.11, 0.0, 13.0, 13.1, 13.1], "log10_prefactor": 16.2}, {"step": "iPr-amd* + HCOOH* → HiPr-amd* + HCOO*", "rev-vdW-DF2": [-0.55, 0.11, 11.2, 11.2, 11.2], "r²SCAN+rVV10": [-0.57, 0.08, 11.4, 11.4, 11.4], "optB88-vdW": [-0.61, 0.07, 11.6, 11.5, 11.5], "RPBE": [-0.71, 0.5, 7.0, 7.8, 8.3], "bonds_at_the_saddle": "O–H 1.18 Å, N–H 1.39 Å", "log10_prefactor": 12.2}, {"step": "HCOOH* → HCOO* + H*", "rev-vdW-DF2": [-0.37, 0.62, 8.1, 9.0, 9.6], "r²SCAN+rVV10": [-0.61, 0.58, 8.5, 9.3, 9.8], "optB88-vdW": [-0.38, 0.63, 8.0, 8.9, 9.5], "RPBE": [-0.16, 0.73, 6.9, 8.0, 8.7], "bonds_at_the_saddle": "O–H 1.53 Å", "log10_prefactor": 14.4}], "iPr-amd*": [{"step": "iPr-amd* + HCOOH* → HiPr-amd* + HCOO*", "values": "as above"}, {"step": "iPr-amd* → CH3CH(CH3)NC(CH3)NC(CH3)CH3* + H*", "values": "as above"}]}, "the_precursor_alone": {"about": "One dose and purge of the precursor on the clean face at 400 °C, in rev-vdW-DF2's simulation.", "gases_given_off_less_taken_up_per_nm2": {"CH3CH(CH3)NC(CH3)NC(CH3)CH3(g)": 18000, "[Cu(iPr-amd)]2(g)": -10000, "H2(g)": 7600, "HiPr-amd(g)": 2800, "CH3CN(g)": 0.072, "CH3CCH(g)": 0.026, "CH4(g)": 0.018}, "left_on_each_nm2": {}, "one_of_its_routes": "[Cu(iPr-amd)]2(g) → 2 Cu(s) + 2 CH3CH(CH3)NC(CH3)NC(CH3)CH3(g) + H2(g)", "steps": [{"step": "[Cu(iPr-amd)]2(g) → 2 Cu(iPr-amd)*", "values": "as above"}, {"step": "Cu(iPr-amd)* → Cu* + iPr-amd*", "times": "2", "values": "as above"}, {"step": "iPr-amd* → CH3CH(CH3)NC(CH3)NC(CH3)CH3* + H*", "times": "2", "values": "as above"}, {"step": "CH3CH(CH3)NC(CH3)NC(CH3)CH3* → CH3CH(CH3)NC(CH3)NC(CH3)CH3(g)", "times": "2", "values": "as above"}, {"step": "2 H* → H2*", "rev-vdW-DF2": [0.37, 0.91, 4.5, 6.2, 7.4], "r²SCAN+rVV10": [0.67, 1.01, 3.6, 5.4, 6.7], "optB88-vdW": [0.27, 0.94, 4.3, 6.0, 7.2], "RPBE": [0.19, 0.94, 4.3, 6.0, 7.2], "bonds_at_the_saddle": "H–H 1.00 Å", "log10_prefactor": 14.2}, {"step": "H2* → H2(g)", "rev-vdW-DF2": [0.04, 0.04, 11.2, 11.1, 11.0], "r²SCAN+rVV10": [0.05, 0.05, 11.1, 11.1, 11.0], "optB88-vdW": [0.05, 0.05, 11.1, 11.0, 11.0], "RPBE": [-0.02, 0.0, 11.9, 11.6, 11.5], "log10_prefactor": 11.4}, {"step": "Cu* → Cu(s)", "times": "2", "values": "as above"}]}, "by_thermodynamics": {"about": "Each reactant's most favourable overall reaction by itself or with the film, whatever its rate, among the calculated solids and this network's gases, by rev-vdW-DF2's free energy at 300 °C.", "[Cu(iPr-amd)]2": {"reaction": "[Cu(iPr-amd)]2(g) → 2 Cu(s) + 15/2 C(s) + 2 N2(g) + 17/2 CH4(g)", "electronic energy, and free energy at 200, 300 and 400 °C with each gas at 1 bar, in eV": {"rev-vdW-DF2": [-4.0, -11.11, -12.42, -13.7], "r²SCAN+rVV10": [-4.18, -11.29, -12.59, -13.87], "optB88-vdW": [-4.13, -11.24, -12.54, -13.82], "RPBE": [-5.37, -12.48, -13.78, -15.06]}, "agreement": "The functionals agree on the sign at 300 °C, where they differ by up to 1.36 eV, or 11% of its mean size."}, "HCOOH": {"reaction": "HCOOH(g) → 3/4 CO2(g) + 1/4 CH4(g) + 1/2 H2O(g)", "electronic energy, and free energy at 200, 300 and 400 °C with each gas at 1 bar, in eV": {"rev-vdW-DF2": [-0.48, -0.78, -0.84, -0.9], "r²SCAN+rVV10": [-0.51, -0.81, -0.87, -0.93], "optB88-vdW": [-0.5, -0.8, -0.86, -0.92], "RPBE": [-0.62, -0.92, -0.98, -1.04]}, "agreement": "The functionals agree on the sign at 300 °C, where they differ by up to 0.14 eV, or 16% of its mean size."}}, "decomposition_in_the_gas": {"method": "Single points in Gaussian bases in our DFT code, on PBE0-D3(BJ) structures, for the single steps that a search with the learned potential OrbMol-v2 found likeliest. Saddles have transition-state theory's rates, and bonds that break without one a ceiling, from rejoining at every collision. The rates are for 10 Pa of the vapour in 100 Pa of N2, and are forward ones alone, so less is lost where the products rejoin. Surfaces, chains and routes of several steps aren't counted, and can be far faster. Against 5 measured rates of silanes' and aluminium alkyls' eliminations at high pressure, the rates were off by a mean factor of 18.1 in ωB97M-V, 19.8 in PBE0-D3(BJ) and 86.0 in r²SCAN-D4. As free-energy barriers, in ωB97M-V, 8 differences between them of over 0.2 eV (0.68 on average) were 29% off, and 100% had the right sign. So ωB97M-V missed our pass mark (tenfold, with differences under 50% off and 85% right in sign). No transition metal's rate was checked, nor the slowing at low pressure. These rates aren't in the simulation.", "[Cu(iPr-amd)]2": {"fastest_at_400_°C": "Cu(iPr-amd) → CuH + CH3CH(CH3)NC(CH3)NC(CH3)CH3", "doubts": ["These are the rates of the route through single Cu(iPr-amd) alone, and neither the vapour's rate nor a ceiling on it: at 300 °C it's mostly oligomers, which may decompose far faster by themselves."], "log10 of the calculated channels' forward rate per second at 200, 300 and 400 °C": {"ωB97M-V": [-9.6, -4.2, -0.9], "PBE0-D3(BJ)": [-11.1, -5.0, -1.5], "r²SCAN-D4": [-12.3, -6.6, -3.1], "ωB97M(2)": [-13.4, -6.9, -2.8]}, "notes_on_the_results": {"doubts": ["The splitting of Cu2(iPr-amd)2 isn't counted as decomposition. In ωB97M-V, under 0.1% of the formula units in 10 Pa are single Cu(iPr-amd) at 100 °C, and under 0.1% at 400 °C. The total lacks their reactions with each other, and the oligomers' own channels."]}}, "HCOOH": {"fastest_at_400_°C": "HCOOH → H2O + CO", "log10 of the calculated channels' forward rate per second at 200, 300 and 400 °C": {"ωB97M-V": [-18.4, -13.1, -9.4], "PBE0-D3(BJ)": [-18.0, -12.8, -9.1], "r²SCAN-D4": [-16.7, -11.7, -8.2], "ωB97M(2)": [-18.3, -13.0, -9.3], "CCSD(T)": [-18.4, -13.1, -9.3]}}}}, "simulated_growth": {"about": "Simulated every 25 °C. Growth is the metal's atoms a nm² in the last cycle, and counts from 0.15. It's unlimited, as in chemical vapour deposition, if it's over 30 or if a dose of the precursor by itself still deposits over a quarter as much after 200 to 1,900 s of it, on the shared steps, which lack any traps or routes that this cycle's add. That deposit may then still be changing, by tenfold or more. What one reactant deposits otherwise is named at about that share, and etching is a net loss of the metal. Such rates assume an endless supply of gas. Self-limited growth needn't be saturated, since the cycle may clear the residues that stop a reactant by itself. A window is where growth is self-limited, the metal's share of the deposit is within 9 at.% of the film's, the precursor doesn't go on depositing with its residues, and no foreign solid is named. One is named only if it's favoured at the end of every dose (in unlimited growth, of the precursor's), among the elements and the incomplete set of compounds, nearly all binary, that were calculated. The face also has to hold over one atom a nm² of each of its foreign elements, even if only in whole ligands, so a solid may be favoured within a window too. Of several, the one that gains most for each of its atoms is named, though another may be more stable. Wherever growth passed those tests as self-limited, up to five cycles were also run with the precursor's dose 100 times as long, and likewise with that of any co-reactant with Al or Zn. The precursor's part of a deposit is its metal, and that co-reactant's is all the rest. Unless that part was then under 4.5 atoms a nm², or under 7.5 times the usual growth, whole runs followed with the dose 10 and 100 times as long, and one that swings gives its mean. A rise from one length to the next is steep if each usual dose's length adds over 0.15 atoms a nm², and over a quarter of the usual growth. Growth doesn't count as self-limited where that part passes 45 atoms a nm² (80 for the precursor on a metal, with a co-reactant of Si or B, or with one of Al or Zn where the precursor alone deposits under 0.15) with or after a steep rise, even if it then levels off. Where the hundredfold dose gave under 45, but over 13.5 and over 22.5 times the usual growth, a dose 1,000 times as long was run too, which counts only if its own rise is steep. All those runs start from the clean face, which a longer dose can poison sooner, so a rise can be missed. The amounts are given up to 400 °C, and not for the further runs. All four functionals put every checked deposition from a halide, a carbonyl or RuO4 too far uphill, by about half of its enthalpy's mean size, so a lack of growth, or etching, may be false even where they agree.", "doubt": "As the precursor lands, a ligand already lets go of much of its hold on the metal, so its binding includes that, and its first barriers aren't those of the whole molecule. Whether a search finds such a form is partly chance, and can make similar precursors' binding differ by over 2 eV. The precursor's carbon has no sink in the model's main runs, so any that stays shuts the face, and limits the growth by assumption. A lack of deposition by the precursor alone, or a window's upper end, is therefore no sign that it's stable. In the other limit, if its carbon can also become graphite with no barrier, which may be too easy, the precursor alone first goes on depositing at 50 °C in rev-vdW-DF2. Only bare C atoms and chains become graphite, so any other fragments can jam the face, and delay that by over 100 K.", "rev-vdW-DF2": {"outcomes": {"50 °C": "self-limited growth", "75 °C": "growth; the deposit rises steeply with a longer dose of [Cu(iPr-amd)]2, to several layers", "100 to 300 °C": "unlimited growth", "325 to 650 °C": "unlimited growth, with solid C favoured"}, "°C": [100, 150, 200, 250, 300, 350, 400], "Cu in a cycle": [42, 100, 250, 1200, 4300, 12000, 21000], "Cu from the precursor alone, with no sink for its carbon": [5.0, 32, 250, 1200, 4300, 12000, 21000], "Cu from the precursor alone, if its residues can form solids, and its carbon graphite, with no barrier": [5.0, 32, 250, 1200, 4300, 12000, 21000], "atoms a nm² in a cycle with longer doses of [Cu(iPr-amd)]2": {"50 °C": {"times as long": [1, 10, 100], "Cu": [3.4, 12, 36]}, "75 °C": {"times as long": [1, 10, 100], "Cu": [8.6, 61, 140]}}, "C left in broken ligands by its first dose": [4.0, 13, 1.1, 0.5, 0.12, 0.018, 0.015]}, "r²SCAN+rVV10": {"outcomes": {"50 °C": "unlimited growth", "75 °C": "growth; the deposit rises steeply with a longer dose of [Cu(iPr-amd)]2, to several layers", "100 to 275 °C": "unlimited growth", "300 to 650 °C": "unlimited growth, with solid C favoured"}, "°C": [100, 150, 200, 250, 300, 350, 400], "Cu in a cycle": [52, 760, 6000, 31000, 110000, 210000, 200000], "Cu from the precursor alone, with no sink for its carbon": [5.7, 550, 5900, 31000, 110000, 210000, 200000], "Cu from the precursor alone, if its residues can form solids, and its carbon graphite, with no barrier": [5.7, 550, 5900, 31000, 110000, 210000, 200000], "atoms a nm² in a cycle with longer doses of [Cu(iPr-amd)]2": {"75 °C": {"times as long": [1, 10, 100], "Cu": [6.1, 75, 790]}}, "C left in broken ligands by its first dose": [11, 10, 10, 10, 4.0, 2.3, 2.2]}, "optB88-vdW": {"outcomes": {"50 to 350 °C": "unlimited growth", "375 to 650 °C": "unlimited growth, with solid C favoured"}, "°C": [100, 150, 200, 250, 300, 350, 400], "Cu in a cycle": [17, 180, 440, 2200, 8400, 24000, 55000], "Cu from the precursor alone, with no sink for its carbon": [11, 61, 430, 2200, 8400, 24000, 55000], "Cu from the precursor alone, if its residues can form solids, and its carbon graphite, with no barrier": [11, 61, 430, 2200, 8400, 24000, 55000], "C left in broken ligands by its first dose": [2.7, 9.6, 1.2, 0.52, 0.43, 0.065, 0.022]}, "RPBE": {"outcomes": {"50 to 300 °C": "no growth of Cu", "325 to 525 °C": "no growth of Cu, with solid C favoured", "550 to 650 °C": "no growth of Cu"}, "°C": [100, 150, 200, 250, 300, 350, 400], "Cu in a cycle": [0, 0, 0, 0, 0, 0, 0], "Cu from the precursor alone, with no sink for its carbon": [0, 0, 0, 0, 0, 0, 0], "Cu from the precursor alone, if its residues can form solids, and its carbon graphite, with no barrier": [0, 0, 0, 0, 0, 0, 0], "C left in broken ligands by its first dose": [0, 0, 0, 0, 0.013, 0.092, 0.44], "at_400_°C_where_the_cycles_give_no_growth": {"left_on_each_nm2": {"Cu(CH3CH(CH3)NC(CH3)NC(CH3)CH3)*": 0.28}, "most_limiting_step": "Cu(iPr-amd)* → Cu* + iPr-amd*, in the dose and purge of [Cu(iPr-amd)]2. Its barrier on the bare face is 0.73 eV. Made ten times faster both ways, it raises the growth a few cycles later from 4.4e-05 to 0.00026, the most of 9 tried that pile up no residue. Over the last 20 of 200 more cycles the mean growth is 0.00026 with that haste, and 4.4e-05 without. It makes a bare adatom, which real growth may not need."}}, "rev-vdW-DF2, if every adsorbate crowds every other": {"50 °C": "self-limited growth", "75 to 325 °C": "unlimited growth", "350 to 650 °C": "unlimited growth, with solid C favoured"}}, "one_simulated_cycle": {"about": "Cycle 33 of rev-vdW-DF2's simulation at 75 °C, on each nm². Only the largest amounts are given.", "doses": [{"dose": "[Cu(iPr-amd)]2", "gases_given_off_less_taken_up": {"HiPr-amd(g)": 4.7, "[Cu(iPr-amd)]2(g)": -4.3, "CH3CH(CH3)NC(CH3)NC(CH3)CH3(g)": 3.5, "CO2(g)": 0.078}, "left_after_its_purge": {"CH3CH(CH3)NC(CH3)NC(CH2)CH3*": 0.22, "CH3CH(CH3)NC(CH3)NC(CH2)CH2*": 0.12, "Cu(CH3CH(CH3)NC(CH3)NC(CH3)CH3)*": 0.06}}, {"dose": "HCOOH", "gases_given_off_less_taken_up": {"HCOOH(g)": -45, "CO2(g)": 45, "H2(g)": 44, "HiPr-amd(g)": 0.27, "CH3CH(CH3)NC(CH3)NC(CH3)CH3(g)": 0.12}, "left_after_its_purge": {"H*": 0.24, "HCOO*": 0.078}}]}, "simulated_window_up_to_400_°C": {"rev-vdW-DF2": "50 °C", "r²SCAN+rVV10": "none", "optB88-vdW": "none", "RPBE": "none", "agreement": "The functionals disagree on whether there is one.", "rev-vdW-DF2, if every adsorbate crowds every other": "50 °C", "what the precursor's own deposition leaves of each window if its carbon can also become graphite with no barrier": {"rev-vdW-DF2": "50 °C"}}}